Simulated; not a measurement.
{"what": "The passage of one C atom through graphene with a six-atom hole (one ring) whose 6 rim atoms each carry one H.", "series": ["Non-metal atoms through graphene with a six-atom hole (one ring) whose 6 rim atoms each carry one H (the atom changes)", "C atoms through openings in graphene (the opening changes)", "C atoms through sheets with a six-atom hole (one ring) whose 6 rim atoms each carry one H (the sheet changes)"], "method": "Plane-wave PAW DFT in VASP 6.6.1, with Gaussian smearing of 0.05 eV, and a correction of the energy for the cell's dipole. Structures, and every value that names no other method, are from r²SCAN+rVV10 on a shifted 2×2 k-mesh, at its own lattice constant. Structures, paths and vibrations are on quicker settings (450 eV, coarser grids and softer datasets), and the values under energies are single points at 500 eV. At each minimum and top the next lower total moment was tried too. So was the next higher, if the free guest and the empty sheet have that much, if moments were opposed, or if the gap for turning a spin was under 1.2 eV. Where a low-lying state had two or more unpaired electrons on separate atoms, one start with those opposed was tried as well. The values of HSE06+D3(BJ), rev-vdW-DF2, RPBE+D3(0) are single points at those structures, from r²SCAN+rVV10's lowest spin state and any of another total within 0.4 eV, and not their own minima or saddles. D3 is added by the library dftd3, with no three-body term. Each value under energies includes the change that r²SCAN+rVV10 gave on a shifted 4×4 k-mesh. The periodic cell is neutral, with one guest, and the sheet free-standing, with no substrate or field. Spin is collinear, with no spin–orbit coupling. Energies are static, with no zero-point or thermal terms, except where they say so.", "search": "The learned potential PET-MAD-S 1.6 proposed the structures: it dropped the atom on up to ten spots of each face (or of one, where they're alike) and put it at 16 random places in the sheet, all within 3.4 Å of the defect's middle, and relaxed 6 ways through, of which 2 had their minima relaxed in DFT. The minima and tops given here were then relaxed in r²SCAN+rVV10, with every atom free and the cell fixed, by our own optimiser. A hop's images were roughly relaxed across it, each with a spring to its proposed place, and its saddle was then converged with no spring. A saddle's order was tested only in the guest's own vibrations. The atom was also dropped into the widest channel in r²SCAN+rVV10 itself, and straight over the potential's best landing if that lay within the sheet and no other drop had reached it. The potential disfavours an unbonded atom, so DFT also tried it in the widest straight channel, which promised no lower way. The path is the lowest over all those hops, which may be joined through copies by symmetry. Hops that looked far lower than the highest weren't climbed. No path was tried on which the atom stays behind in place of one of the sheet's, or carries one away, so a lower route may exist.", "lab_check": "This kind missed its only measured barrier: r²SCAN+rVV10 gives 4.2 eV for H through flat graphene, four times the 1.0 eV that one lab infers for it (Sun et al., arXiv:1912.09220), perhaps of another process. H's binding to graphene is within 3% of a value inferred from its lifetime on graphite, and Si's bond in graphene's vacancy within 4% of its imaged length. Six of seven observed sites or moments are right. The exception is H on h-BN, which is seen on B in a thin film, and here rests unbonded. Nothing is checked for the chalcogenides, or for a barrier at a defect.", "known_errors": "The search can miss a lower path or minimum. Two random cases that were searched again, harder and from another seed, gave the same within 1 meV, which is too few to say how often. The cell's size is still untested for atoms. The other functionals are at the main one's lattice constant, so part of their spread is strain. In graphene and h-BN, RPBE gains about 0.8 eV for each Å by which the sheet's bonds lengthen in all, which can be most of a low barrier, and rev-vdW-DF2 a third of that. ", "definitions": "A minimum counts if the guest has pulled none of the sheet's atoms from its place and lies within 4.2 Å of the defect's axis, or else only where no other was found. A landing is the lowest such one that an atom dropped from that side relaxed into, which can lie within the sheet, or any lower one on the paths at over 0.5 Å from the middle on that side, if the way from there has the same top. A barrier is the path's top over that landing, so it leaves out the energy to get away again afterwards. The binding energy is the free atom's and the empty sheet's, less that of the deepest minimum that counts, which needn't lie on the path. A height is over the sheet's middle plane, as that lies about the atom. ", "doubts": ["Some of these results are doubtful; see the notes after them."], "empty_sheet": {"cell": "C66H6", "lattice_constant_A": 2.456, "faces_are_alike": true, "widest_straight_channel_radius_to_the_nuclei_A": 1.81, "buckling_A": 0.01, "cell_moment_muB": 0, "about": "It was relaxed from the lowest form that an earlier search, in our DFT code, had found from starts near the plain cut. One whose atoms have hopped to other sites could be lower.", "largest_move_as_the_opening_relaxed_A": 0.12}, "free_atom_moment_muB": {"r²SCAN+rVV10": 2.0, "HSE06+D3(BJ)": 2.0, "rev-vdW-DF2": 2.0, "RPBE+D3(0)": 2.0}, "outcome": "In r²SCAN+rVV10 the top lies 1.8 eV under the free atom, so the barrier and any rate are only those of moving between two bound sites, and not of getting free. In r²SCAN+rVV10 the opening holds the atom 2.6 eV more tightly than the perfect sheet's face does, so getting away costs more than passing. The guest is one of the sheet's own elements, so it can fill an empty site, or change places with one of the sheet's atoms. Only its own passage was searched, and such an exchange may be far easier, so no rate is given.", "energies": {"binding_energy_eV": {"r²SCAN+rVV10": 3.62, "HSE06+D3(BJ)": 3.55, "rev-vdW-DF2": 4.01, "RPBE+D3(0)": 3.93}, "top_over_the_free_atom_eV": {"r²SCAN+rVV10": -1.8, "HSE06+D3(BJ)": -1.7, "rev-vdW-DF2": -2.16, "RPBE+D3(0)": -2.07}, "deepest_minimum_over_an_adatom_on_the_perfect_sheet_eV": {"r²SCAN+rVV10": -2.62, "HSE06+D3(BJ)": -2.58, "rev-vdW-DF2": -2.68, "RPBE+D3(0)": -2.8}, "top_over_an_adatom_on_the_perfect_sheet_eV": {"r²SCAN+rVV10": -0.79, "HSE06+D3(BJ)": -0.74, "rev-vdW-DF2": -0.82, "RPBE+D3(0)": -0.94}}, "the_guest's_vibrations_per_cm": {"about": "Harmonic, and negative where imaginary. The sheet is held still, so the top's lowest, which is taken as the one along the path, can be real. Those under about 100, or 200 for H, are within the noise.", "at_the_landing_from_above": [379, 576, 1520], "at_the_top": [364, 711, 873]}, "what_zero_point_energy_would_add_to_the_barrier_eV": -0.06, "landing_from_above": {"height_A": 0.82, "nearest_neighbours_A": {"C": [1.3, 1.34]}, "moment_in_the_guest's_paw_sphere_muB": 0.0, "guest_bader_charge_e": -0.63, "largest_move_of_a_sheet_atom_A": 3.32, "sheet_bonds_opened": ["C–C from 1.39 to 2.52 Å"], "cell_moment_muB": 0}, "top_of_the_path": {"height_A": 1.49, "nearest_neighbours_A": {"C": [1.43, 1.46]}, "moment_in_the_guest's_paw_sphere_muB": 0.0, "guest_bader_charge_e": 0.01, "largest_move_of_a_sheet_atom_A": 1.3, "cell_moment_muB": 0, "energy_of_deforming_the_sheet_alone_eV": 2.77}, "held_in_the_widest_channel": {"about": "In r²SCAN+rVV10 on the quicker settings, with the atom held at the height at which that is narrowest, and all else roughly relaxed on a spring. It needn't be a minimum or a saddle.", "over_the_free_atom_eV": 0.3}, "lower_minimum_with_an_atom_of_the_sheet_out_of_its_place": {"under_the_deepest_that_counts_on_the_quicker_settings_eV": 3.2, "height_A": 0.0, "from_the_axis_A": 1.58, "nearest_neighbours_A": {"H": [1.1, 1.1], "C": [1.58, 1.58]}, "sheet_bonds_opened": ["C–H from 1.08 to 2.22 Å", "C–H from 1.08 to 2.22 Å"]}, "path": {"about": "From above to below, in r²SCAN+rVV10 on the quicker settings and the coarser mesh. Energies count from the landing from above, and the images' include the smearing's entropy. Images are only roughly relaxed, on springs, and can lie a few per cent over a saddle. Of two humps in a hop that mirror each other only one was climbed.", "steps": [{"minimum_eV": 0.0, "height_A": 0.82, "nearest_neighbours_A": {"C": [1.3, 1.34]}}, {"hop": "climbed", "top_eV": 1.83, "images_height_A": [0.82, 1.06, 1.49, 1.55, 1.53, 1.46, 1.31, 1.18, 1.08], "images_eV": [0.0, 0.21, 1.83, 1.62, 1.64, 1.56, 1.33, 1.18, 1.07], "images_cell_moment_muB": [0.0, 0.0, 0.0, 0.0, 0.0, 0.0, 0.0, 0.0, 0.0]}, {"minimum_eV": 1.07, "height_A": 1.08, "nearest_neighbours_A": {"C": [1.43, 1.7, 1.7]}}, {"hop": "climbed", "top_eV": 1.83, "images_height_A": [1.08, 1.16, 1.25, 1.36, 1.5, 1.5, 1.14, 0.95, 0.8, 0.56, 0.25], "images_eV": [1.07, 1.14, 1.27, 1.4, 1.61, 1.83, 0.59, 0.14, 0.01, 0.16, 0.04], "images_cell_moment_muB": [0.0, 0.0, 0.0, 0.0, 0.0, 0.0, 0.0, 0.0, 0.0, 0.0, 0.0], "its_dips_relaxed": [{"minimum_eV": 0.0, "height_A": 0.81, "nearest_neighbours_A": {"C": [1.3, 1.34]}}]}, {"minimum_eV": 0.04, "height_A": 0.25, "nearest_neighbours_A": {"C": [1.29, 1.43, 1.54]}}, {"hop": "climbed", "top_eV": 1.61, "images_height_A": [0.25, 0.08, -0.17, -0.75, -0.96, -1.08], "images_eV": [0.04, 0.13, 0.39, 1.61, 1.15, 1.07], "images_cell_moment_muB": [0.0, 0.0, 0.0, 0.0, 0.0, 0.0]}, {"minimum_eV": 1.07, "height_A": -1.08, "nearest_neighbours_A": {"C": [1.43, 1.7, 1.7]}}, {"hop": "a copy of another by symmetry", "top_eV": 1.83, "images_height_A": [-1.08, -1.18, -1.31, -1.46, -1.53, -1.55, -1.49, -1.06, -0.82], "images_eV": [1.07, 1.18, 1.33, 1.56, 1.64, 1.62, 1.83, 0.21, 0.0], "images_cell_moment_muB": [0.0, 0.0, 0.0, 0.0, 0.0, 0.0, 0.0, 0.0, 0.0]}, {"minimum_eV": 0.0, "height_A": -0.82, "nearest_neighbours_A": {"C": [1.3, 1.34]}}], "crosses_this_far_from_the_axis_A": 3.0}, "structures": {"about": "Cartesian positions in Å, from r²SCAN+rVV10, of the guest and then of 24 of the sheet's atoms about its way.", "cell": [[14.737, 0.0, 0.0], [-7.368, 12.762, 0.0], [0.0, 0.0, 14.0]], "empty": ["C -1.22 3.56 0.00", "C 0.00 2.89 0.00", "C 2.50 -1.45 0.00", "C 2.50 1.45 0.00", "C 1.22 3.56 0.00", "C -3.69 -3.55 0.00", "C -4.92 -1.42 0.00", "C -4.92 1.42 0.00", "C -3.69 0.72 0.00", "C -4.91 2.84 0.00", "C -2.47 -2.83 0.00", "C -1.22 -3.56 0.00", "C -3.69 -0.72 0.00", "C -2.50 -1.45 0.00", "C -2.50 1.45 0.00", "C -3.69 3.55 0.00", "C -2.47 2.83 0.00", "C 0.00 -2.89 0.00", "H -1.57 -0.91 0.00", "H -1.57 0.91 0.00", "H 0.00 1.81 0.00", "H 1.57 0.91 0.00", "H 1.57 -0.91 0.00", "H 0.00 -1.81 0.00"], "landing_from_above": ["C -2.90 0.98 1.50", "C -1.18 3.67 0.54", "C 0.03 2.96 0.60", "C 2.50 -1.48 -0.27", "C 2.49 1.42 0.03", "C 1.23 3.55 0.20", "C -3.68 -3.58 -0.35", "C -4.93 -1.47 -0.17", "C -4.95 1.35 0.39", "C -3.79 0.53 0.61", "C -4.89 2.78 0.42", "C -2.46 -2.87 -0.25", "C -1.21 -3.60 -0.31", "C -3.71 -0.82 0.08", "C -2.51 -1.50 0.00", "C -2.37 2.06 2.01", "C -3.65 3.55 0.50", "C -2.40 3.09 0.98", "C 0.00 -2.94 -0.38", "H -1.60 -0.95 0.23", "H -1.99 2.23 3.01", "H 0.01 1.94 0.94", "H 1.54 0.90 0.05", "H 1.56 -0.94 -0.24", "H -0.01 -1.86 -0.48"], "top_of_the_path": ["C -3.16 0.90 2.09", "C -1.22 3.56 0.14", "C 0.00 2.89 0.04", "C 2.50 -1.45 -0.27", "C 2.51 1.44 -0.31", "C 1.21 3.54 -0.14", "C -3.69 -3.56 -0.02", "C -4.94 -1.45 0.11", "C -4.92 1.42 0.38", "C -3.81 0.60 0.83", "C -4.91 2.83 0.31", "C -2.47 -2.85 0.13", "C -1.22 -3.56 0.02", "C -3.73 -0.79 0.40", "C -2.53 -1.47 0.41", "C -2.39 1.65 1.15", "C -3.68 3.56 0.29", "C -2.46 2.90 0.46", "C -0.01 -2.89 -0.04", "H -1.62 -0.93 0.65", "H -1.37 1.25 1.24", "H 0.00 1.81 0.13", "H 1.57 0.91 -0.40", "H 1.57 -0.91 -0.30", "H -0.02 -1.81 -0.04"]}, "notes_on_the_results": {"doubts": ["1 of the proposed minima didn't relax in DFT, and could be lower."]}, "run_times": ["r²SCAN+rVV10 relaxations of the perfect sheet's unit in VASP, at eight lattice constants (2 atoms): 292 s on 8 vCPUs (AMD EPYC).", "r²SCAN+rVV10 relaxation in VASP, with any trials of other spin states, 11 runs (72 to 73 atoms): 612 to 23,448 s each on 16 vCPUs (AMD EPYC, Intel Xeon).", "a search for resting places and paths, by the learned potential PET-MAD-S 1.6 (73 atoms): 1,796 s on 8 vCPUs (AMD EPYC).", "r²SCAN+rVV10 relaxation of one image across its path, in VASP, 33 runs (73 atoms): 809 to 7,211 s each on 16 vCPUs (AMD EPYC, Intel Xeon).", "r²SCAN+rVV10 search for the lowest crossing of two spin states, in VASP (73 atoms): 18,120 s on 16 vCPUs (AMD EPYC).", "r²SCAN+rVV10 search for a saddle in VASP, which didn't settle, 2 runs (73 atoms): 7,029 to 25,377 s each on 16 vCPUs (AMD EPYC).", "r²SCAN+rVV10 search for a saddle in VASP, with the guest's vibrations and any trials of other spin states there, 4 runs (73 atoms): 2,872 to 5,847 s each on 16 vCPUs (AMD EPYC, Intel Xeon).", "single points in VASP, with any trials of other spin states, by r²SCAN+rVV10, rev-vdW-DF2, RPBE+D3(0), 3 runs (72 to 73 atoms): 2,180 to 4,432 s each on 16 vCPUs (AMD EPYC, Intel Xeon).", "single points in VASP, with any trials of other spin states, by r²SCAN+rVV10, HSE06+D3(BJ), 3 runs (72 to 73 atoms): 1,112 to 1,533 s each on 32 vCPUs (AMD EPYC).", "single points in VASP, with any trials of other spin states, by r²SCAN+rVV10 (72 atoms): 1,490 s on 16 vCPUs (AMD EPYC).", "the guest's vibrations by finite differences, in r²SCAN+rVV10, in VASP (73 atoms): 688 s on 16 vCPUs (AMD EPYC).", "single points in VASP, with any trials of other spin states, by r²SCAN+rVV10, rev-vdW-DF2, RPBE+D3(0) (1 atoms): 473 s on 8 vCPUs (AMD EPYC).", "single points in VASP, with any trials of other spin states, by r²SCAN+rVV10, HSE06+D3(BJ) (1 atoms): 333 s on 8 vCPUs (AMD EPYC).", "single points in VASP, with any trials of other spin states, by r²SCAN+rVV10 (1 atoms): 150 s on 8 vCPUs (AMD EPYC)."]}